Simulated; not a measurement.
{"formula": "TiMoC2", "space_group": "R3m", "property": "plasma frequency and Fermi velocity", "method": {"name": "r²SCAN", "program": "The DFT code and BoltzTraP2 26.3.1", "known_error": "In our tests on 28 metals, its plasma frequencies missed the measured ones by 13% in the median and were mostly too high, most of all in the magnets Fe and FeSn, at 1.7 and 2.6 times the measured."}, "notes": ["BoltzTraP2 interpolated the bands from 1248 irreducible k-points. The sums over the Fermi surface are at 300 K, without spin–orbit coupling. The plasma frequency is Drude's, unscreened. All electrons are taken to have one mean free path λ, which isn't calculated. Correlations that make electrons heavier are left out."], "structure": {"cell": {"a": 3.005, "c": 15.748}, "sites": [["Ti", "3a", 0, 0, 0], ["Mo", "3a", 0, 0, 0.1758], ["C", "3a", 0, 0, 0.4226], ["C", "3a", 0, 0, 0.5902]], "relaxed_in": "r²SCAN", "starting_structure": "a calculated one from the Alexandria database"}, "values": {"plasma_frequency_eV": 1.29, "rms_fermi_velocity_1e5_m_per_s": 3.72, "resistivity_times_mean_free_path_1e-16_ohm_m2": 139, "lowest_plasma_frequency_eV": 0.72, "highest_plasma_frequency_eV": 1.49, "resistivity_times_mean_free_path_along_best_axis_1e-16_ohm_m2": 115, "resistivity_times_mean_free_path_along_worst_axis_1e-16_ohm_m2": 245}, "ground_state": {"method": "r²SCAN", "program": "dft", "energy_above_hull_meV_per_atom": 53, "magnetic_order": "none"}, "notes_on_the_results": {"notes": ["The plasma frequency is 1.49 eV in the ab plane and 0.72 along c, with a root mean square of 1.29.", "The resistivity times λ is 115 × 10⁻¹⁶ Ω m² in the ab plane and 245 along c, with a harmonic mean of 139.", "The remaining notes are on the crystal's structure and ground state.", "The crystal lies 53 meV per atom above another structure of this formula, one from our own calculations in space group P6_3/mmc."]}, "run_times": {"this_property": ["r²SCAN single point with band energies, 5 runs (4 atoms, 1,323 k-points): from 9 s (bands at 320 k-points) to 23 s (bands at 1,248 k-points) on 4 vCPUs (AMD EPYC), summing to 65 s.", "BoltzTraP2, band interpolation and Boltzmann transport, 3 runs (4 atoms, 2 bands): from 4 s (213 irreducible k-points) to 12 s (1,248 irreducible k-points) on 4 vCPUs (AMD EPYC), summing to 21 s.", "Together these used 5.7 vCPU-minutes."]}}